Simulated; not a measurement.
{"formula": "K2LiBS3", "space_group": "C2", "property": "band gap", "method": {"name": "HSE06, without phonons or spin–orbit coupling, but for the values that name the coupling", "program": "dft", "known_error": "In our tests on crystals other than halides to which it gave 4 to 6 eV, HSE06 missed 14 measured band gaps by 0.4 eV on average, nearly always too narrow, and 28 edges of absorption by as much, either way."}, "notes": ["HSE06's band edges were sought on its k-mesh, at points where the ground state's bands lie at or near their edges, and where its own levels pointed to a narrower gap. So a place that symmetry doesn't fix is usually taken from those bands, and is only rough.", "Coordinates of k are in the reciprocal axes of the conventional cell."], "structure": {"cell": {"a": 10.249, "b": 7.662, "c": 8.772, "beta": 104.84}, "sites": [["K", "2a", 0, 0, 0], ["K", "2b", 0, 0.2209, 0.5], ["K", "4c", 0.162, 0.715, 0.6818], ["Li", "4c", 0.1291, 0.4569, 0.979], ["B", "4c", 0.1589, 0.6897, 0.2255], ["S", "4c", 0.0742, 0.4793, 0.2373], ["S", "4c", 0.1443, 0.8757, 0.3474], ["S", "4c", 0.2427, 0.2051, 0.9225]], "relaxed_in": "r²SCAN", "starting_structure": "a calculated one from the Open Quantum Materials Database"}, "values": {"band_gap_eV": 4.09, "gap_type": "indirect", "valence_top_at": "zone-boundary point k = (1, 0, 0)", "conduction_bottom_at": "zone-boundary point k = (1, 0, −0.5)", "least_direct_gap_eV": 4.17, "least_direct_gap_at": "near k = (0, 0.75, 0)", "band_gap_with_spin_orbit_eV": 4.09}, "ground_state": {"method": "r²SCAN", "program": "dft", "energy_above_hull_meV_per_atom": 0, "band_gap_eV": 3.39, "magnetic_order": "none"}, "notes_on_the_results": {"notes": ["Spin–orbit coupling doesn't change the gap in r²SCAN on this structure, and so is taken not to change HSE06's."]}, "run_times": {"this_property": ["HSE06 single point with band energies (14 atoms, 18 k-points, bands at 5 k-points): 15 s on 16 vCPUs (AMD EPYC).", "r²SCAN+SOC single point with band energies (14 atoms, 30 k-points, with a search for the band edges over many further k-points): 29 s on 16 vCPUs (AMD EPYC).", "Together these used 12 vCPU-minutes.", "Of these, the runs added for a study of the band edges with spin–orbit coupling (methods run: r²SCAN+SOC) used 7.7 vCPU-minutes.", "A calculation may also rest on runs that weren't added for it."]}}